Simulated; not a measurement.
{"material": "amorphous SiO₂/largely crystalline HfO₂ with an oxide layer of 75% Dy and 25% Ta", "family": "dipole layers between amorphous silica and largely crystalline hafnia", "design": {"dopant": "Dy", "codopant": "Ta", "share": 25}, "added_cations_1e14_per_cm2": {"Dy": 5.44, "Ta": 1.81}, "method": "Learned potentials made this structure. NEP89 quenched the two films, and PET-MAD relaxed them, and then, with every mass set to 25 u, melted the middle of the stack at 5000 K, held it at 3200 K for 4.5 ps, cooled it to 1400 K in 9 ps and then to 100 K, and relaxed it. r²SCAN in our DFT code at 500 eV (PAW, Γ point, dipole correction) then relaxed it for up to 12 steps, towards 0.12 eV/Å. Atoms tagged 0 stayed where the potentials put them, and those tagged 2 moved as one body. The undoped stacks' and crystalline oxides' values were calculated beforehand in our DFT code, with the same PAW files. A threshold shift is the vacuum step of a blank, which is the same stack with a layer of HfO₂, less this stack's. The learned potential is poor for open 4f shells, so it melted Y in place of Dy, and only the DFT relaxation tells the two apart. There Dy is trivalent, with its 4f electrons held in the core, so their levels are left out of the gap.", "check_against_measurements": "This method missed its check: for six elements, differences between mean shifts were 0.32 V off, where 0.25 was allowed and predicting no change gives 0.44. That supports a large change's direction, and not its size. The other quantities are unchecked. Measured with Dy alone, in other stacks: about −0.25 V from a 1 nm cap, of which an unknown share reached the interface (Van Elshocht et al., Journal of Vacuum Science and Technology B 27, 209, 2009).", "limits": "There is no silicon channel, gate metal or fixed charge, and the layer was put at the interface by hand. The potentials have no explicit long-range electrostatics. PET-MAD's energies favour large dipoles more than r²SCAN's do, so it probably exaggerates differences between layers. The slab's free faces can set its gap. The melt's height is fixed by an assumed volume for each oxide, which the added thickness mostly repeats.", "note": "This is one small glass. Its step scatters from glass to glass by 0.6 to 1.2 V, depending on the layer, so only the mean of many is a prediction. A state's shares are as our DFT code divides it among the atoms, and another division would give other shares.", "caution": "Some of these results are doubtful; see the notes after them.", "zero_of_the_shifts": "The blank only adds HfO₂ to HfO₂, which should shift nothing, yet its vacuum step lies 0.26 ± 0.05 V from that of the stack with no layer, for an unknown cause. So the zero of these shifts is unsure by about that much, and those from the blank were mostly more negative than the measured ones.", "threshold_shift_of_all_cells_V": {"mean": -0.302, "standard_error": 0.072, "cells": 127, "mean_from_the_stack_with_no_layer": -0.039}, "r2SCAN": {"vacuum_step_hafnia_less_silica_eV": -0.44, "slab_gap_eV": 4.176, "highest_filled_state_shares": {"O": 0.94, "Si": 0.0, "Hf": 0.06, "Dy": 0.0, "Ta": 0.0}, "lowest_empty_state_shares": {"O": 0.4, "Si": 0.0, "Hf": 0.54, "Dy": 0.01, "Ta": 0.05}, "threshold_shift_V": -0.956, "largest_force_left_eV_per_angstrom": 0.069, "dopants": {"Dy": {"effective_coordination_number": 5.58, "oxygen_bond_angstrom": 2.253, "share_of_its_oxygens_on_Si": 0.31, "share_of_its_oxygens_on_Hf": 0.55}, "Ta": {"effective_coordination_number": 4.99, "oxygen_bond_angstrom": 1.935, "share_of_its_oxygens_on_Si": 0.27, "share_of_its_oxygens_on_Hf": 0.36}}, "Si_O_Si_bridges": 41, "oxygens_on_one_Si": 13, "O_O_bonds": 0}, "structure_from_the_learned_potentials": {"cell_angstrom": [10.5, 10.5, 29.0], "elements": "O O Si O Si O O O O O Si Si O O O O O O O Si O O Si O O O O O Si O O O O Si O Si O Si O O Si O O O Si O O O Si O Si Si Si Si Si O O O O O O O O O Si Si Si Si O Si O Si O O O Hf O O O O O O O Hf Hf O O O O O Hf Hf O O O O O O Hf Hf O O Hf O Hf O O Hf Hf O Hf Hf O O Hf O Hf O O Hf O O O O O O Hf O Hf O O Hf O O O Hf O Hf Hf O O Hf Hf O Dy O O O Dy O O Dy O Dy O O O O O O O O Ta Ta Dy Dy", "tags": "1110110010000111110001001100101010111010100110110100000000110000011111112122121211122221112122111121111112211221122212222121222211221112112221121111111111111111111111", "positions_angstrom": [[1.618, 6.7, 14.222], [10.128, 4.255, 9.158], [2.077, 0.57, 9.33], [2.556, 7.418, 8.523], [10.254, 1.527, 11.253], [4.275, 2.316, 12.143], [2.048, 0.667, 7.696], [3.734, 3.728, 5.762], [1.688, 9.535, 9.637], [0.396, 8.59, 7.478], [4.088, 7.032, 8.173], [5.14, 9.681, 6.644], [4.251, 5.845, 7.085], [8.478, 4.282, 15.185], [5.246, 10.435, 11.746], [8.989, 4.698, 11.678], [0.577, 7.246, 9.962], [3.031, 6.69, 11.329], [7.866, 5.01, 7.373], [4.957, 4.532, 6.447], [5.914, 10.472, 7.845], [8.134, 0.077, 9.243], [1.022, 4.642, 8.336], [4.654, 8.32, 7.383], [6.185, 1.73, 10.187], [6.414, 8.854, 9.987], [7.579, 8.41, 7.674], [7.849, 2.363, 8.113], [5.365, 1.052, 17.254], [9.134, 9.117, 5.602], [9.371, 0.389, 11.952], [1.551, 3.405, 7.424], [7.437, 4.277, 9.716], [1.189, 8.236, 8.826], [7.519, 9.129, 12.411], [1.625, 6.19, 10.698], [5.224, 7.864, 12.049], [7.139, 3.821, 8.193], [4.175, 5.163, 14.965], [9.204, 5.132, 5.23], [0.477, 5.77, 13.506], [6.347, 9.361, 5.568], [3.873, 10.435, 5.97], [1.999, 5.061, 9.547], [6.139, 9.112, 11.569], [7.524, 7.031, 5.487], [5.404, 5.384, 12.032], [0.808, 1.334, 10.037], [2.306, 0.413, 6.112], [3.53, 0.998, 9.932], [7.704, 5.474, 5.825], [7.001, 9.549, 8.668], [0.225, 5.644, 5.618], [2.143, 3.384, 5.882], [7.676, 8.526, 6.049], [5.615, 3.677, 7.664], [6.231, 4.824, 5.418], [2.024, 1.841, 5.379], [4.866, 6.625, 9.555], [8.918, 2.322, 10.453], [0.423, 7.21, 5.162], [0.58, 5.734, 7.212], [1.295, 9.807, 5.447], [1.266, 4.502, 5.053], [0.193, 8.676, 5.887], [4.66, 6.535, 11.205], [8.969, 4.082, 10.26], [7.652, 1.584, 9.532], [0.797, 5.646, 11.935], [4.76, 1.316, 11.018], [10.149, 8.844, 13.28], [8.888, 9.767, 13.066], [9.177, 6.895, 22.112], [0.402, 2.49, 12.325], [7.427, 9.648, 23.885], [5.68, 8.359, 23.506], [0.844, 8.29, 19.863], [2.181, 4.376, 21.922], [3.913, 0.134, 20.296], [3.931, 1.965, 23.944], [6.77, 3.034, 13.635], [7.621, 0.388, 20.259], [7.459, 5.552, 20.304], [9.183, 3.117, 23.51], [0.428, 0.532, 22.411], [5.685, 4.367, 21.925], [0.433, 1.966, 23.939], [4.433, 8.296, 19.035], [0.385, 0.538, 20.25], [0.143, 8.999, 16.128], [9.178, 8.36, 23.504], [9.194, 4.762, 19.562], [3.924, 9.65, 23.88], [7.428, 7.208, 23.932], [3.505, 5.722, 20.324], [5.175, 7.127, 16.911], [8.143, 7.802, 16.633], [7.172, 8.399, 19.821], [7.429, 5.776, 22.406], [3.855, 6.225, 18.51], [3.811, 8.546, 15.116], [8.524, 1.124, 17.287], [5.78, 9.93, 19.712], [0.038, 3.07, 19.23], [0.606, 7.838, 17.795], [3.926, 7.21, 23.932], [3.929, 4.405, 23.878], [2.008, 9.935, 19.84], [3.892, 9.027, 17.1], [0.424, 9.651, 23.876], [3.927, 5.779, 22.406], [5.043, 6.881, 14.952], [7.893, 3.039, 19.595], [7.433, 1.963, 23.947], [3.929, 0.532, 22.418], [0.43, 4.406, 23.873], [2.018, 4.001, 19.848], [5.683, 9.618, 21.927], [2.18, 6.898, 22.108], [5.683, 3.114, 23.512], [2.182, 1.646, 22.124], [10.247, 1.87, 15.251], [5.678, 6.892, 22.116], [0.511, 5.384, 20.312], [2.176, 9.622, 21.922], [9.181, 4.371, 21.922], [2.182, 3.117, 23.508], [5.682, 1.642, 22.13], [8.823, 9.69, 16.468], [5.885, 1.911, 15.994], [9.18, 1.646, 22.126], [7.43, 0.529, 22.419], [5.672, 1.674, 18.737], [8.327, 5.17, 17.608], [9.383, 6.962, 19.007], [2.178, 8.362, 23.501], [0.075, 6.191, 16.566], [5.713, 3.498, 19.829], [0.428, 5.781, 22.4], [7.433, 4.404, 23.88], [9.173, 9.621, 21.925], [9.169, 8.628, 20.077], [9.109, 1.495, 19.186], [0.429, 7.21, 23.928], [8.017, 2.2, 15.245], [5.466, 4.974, 18.535], [3.855, 0.549, 16.973], [1.809, 0.516, 13.833], [4.685, 2.971, 14.158], [9.493, 6.27, 13.97], [2.493, 7.178, 17.246], [2.068, 5.049, 15.832], [9.524, 9.608, 18.42], [1.491, 8.928, 14.347], [3.794, 3.075, 20.062], [2.518, 4.707, 18.046], [0.729, 4.324, 14.208], [2.035, 9.51, 17.908], [2.63, 2.915, 15.106], [8.387, 10.399, 14.541], [5.985, 9.981, 17.553], [6.949, 6.426, 14.759], [1.128, 2.216, 14.145], [8.78, 5.982, 15.849], [7.001, 6.752, 18.408], [7.419, 4.984, 13.072]]}, "structure_after_r2SCAN": {"cell_angstrom": [10.5, 10.5, 29.0], "elements": "O O Si O Si O O O O O Si Si O O O O O O O Si O O Si O O O O O Si O O O O Si O Si O Si O O Si O O O Si O O O Si O Si Si Si Si Si O O O O O O O O O Si Si Si Si O Si O Si O O O Hf O O O O O O O Hf Hf O O O O O Hf Hf O O O O O O Hf Hf O O Hf O Hf O O Hf Hf O Hf Hf O O Hf O Hf O O Hf O O O O O O Hf O Hf O O Hf O O O Hf O Hf Hf O O Hf Hf O Dy O O O Dy O O Dy O Dy O O O O O O O O Ta Ta Dy Dy", "tags": "1110110010000111110001001100101010111010100110110100000000110000011111112122121211122221112122111121111112211221122212222121222211221112112221121111111111111111111111", "positions_angstrom": [[1.552, 6.666, 14.045], [10.136, 4.245, 9.136], [2.083, 0.55, 9.317], [2.556, 7.418, 8.523], [10.249, 1.508, 11.179], [4.204, 2.335, 12.036], [2.048, 0.667, 7.696], [3.734, 3.728, 5.762], [1.689, 9.521, 9.65], [0.396, 8.59, 7.478], [4.088, 7.032, 8.173], [5.14, 9.681, 6.644], [4.251, 5.845, 7.085], [8.363, 4.249, 14.958], [5.22, 10.436, 11.741], [9.013, 4.668, 11.65], [0.554, 7.224, 9.92], [2.992, 6.747, 11.285], [7.866, 5.01, 7.373], [4.957, 4.532, 6.447], [5.914, 10.472, 7.845], [8.138, 0.066, 9.232], [1.022, 4.642, 8.336], [4.654, 8.32, 7.383], [6.182, 1.705, 10.166], [6.34, 8.858, 9.944], [7.579, 8.41, 7.674], [7.849, 2.363, 8.113], [5.311, 0.998, 17.006], [9.134, 9.117, 5.602], [9.345, 0.361, 11.818], [1.551, 3.405, 7.424], [7.44, 4.281, 9.71], [1.189, 8.236, 8.826], [7.502, 9.082, 12.291], [1.62, 6.181, 10.644], [5.185, 7.858, 12.028], [7.139, 3.821, 8.193], [4.117, 5.122, 14.766], [9.204, 5.132, 5.23], [0.408, 5.717, 13.367], [6.347, 9.361, 5.568], [3.873, 10.435, 5.97], [2.037, 5.064, 9.501], [6.093, 9.107, 11.528], [7.524, 7.031, 5.487], [5.308, 5.378, 12.016], [0.807, 1.33, 9.971], [2.306, 0.413, 6.112], [3.548, 0.948, 9.881], [7.704, 5.474, 5.825], [7.001, 9.549, 8.668], [0.225, 5.644, 5.618], [2.143, 3.384, 5.882], [7.676, 8.526, 6.049], [5.615, 3.677, 7.664], [6.231, 4.824, 5.418], [2.024, 1.841, 5.379], [4.863, 6.612, 9.544], [8.916, 2.318, 10.402], [0.423, 7.21, 5.162], [0.58, 5.734, 7.212], [1.295, 9.807, 5.447], [1.266, 4.502, 5.053], [0.193, 8.676, 5.887], [4.61, 6.538, 11.178], [8.982, 4.064, 10.236], [7.649, 1.57, 9.52], [0.797, 5.537, 11.818], [4.744, 1.303, 10.98], [10.128, 8.767, 13.044], [8.881, 9.716, 12.907], [9.083, 6.865, 21.836], [0.361, 2.5, 12.233], [7.333, 9.618, 23.609], [5.586, 8.329, 23.23], [0.764, 8.26, 19.615], [2.088, 4.345, 21.646], [3.822, 0.078, 20.016], [3.837, 1.935, 23.668], [6.72, 2.947, 13.405], [7.524, 0.357, 19.996], [7.353, 5.515, 20.033], [9.089, 3.086, 23.234], [0.335, 0.501, 22.135], [5.591, 4.337, 21.649], [0.339, 1.935, 23.663], [4.414, 8.234, 18.759], [0.301, 0.518, 19.982], [0.022, 8.94, 15.907], [9.084, 8.33, 23.228], [9.099, 4.722, 19.308], [3.83, 9.619, 23.604], [7.334, 7.177, 23.656], [3.434, 5.708, 20.059], [5.093, 7.087, 16.626], [8.051, 7.755, 16.421], [7.098, 8.357, 19.582], [7.335, 5.746, 22.13], [3.784, 6.167, 18.248], [3.729, 8.502, 14.864], [8.403, 1.088, 17.068], [5.698, 9.875, 19.459], [-0.057, 3.038, 18.971], [0.526, 7.791, 17.562], [3.832, 7.179, 23.656], [3.835, 4.374, 23.601], [1.915, 9.907, 19.568], [3.838, 8.966, 16.839], [0.331, 9.62, 23.6], [3.833, 5.748, 22.13], [4.972, 6.846, 14.664], [7.8, 3.004, 19.352], [7.339, 1.933, 23.67], [3.836, 0.501, 22.142], [0.337, 4.376, 23.597], [1.91, 3.945, 19.583], [5.589, 9.588, 21.651], [2.086, 6.868, 21.832], [5.589, 3.083, 23.236], [2.088, 1.615, 21.847], [10.21, 1.834, 15.146], [5.585, 6.861, 21.839], [0.429, 5.352, 20.034], [2.082, 9.591, 21.646], [9.087, 4.34, 21.646], [2.088, 3.087, 23.232], [5.588, 1.612, 21.854], [8.707, 9.649, 16.291], [5.83, 1.877, 15.757], [9.086, 1.616, 21.85], [7.337, 0.498, 22.143], [5.587, 1.629, 18.483], [8.225, 5.12, 17.375], [9.292, 6.912, 18.755], [2.084, 8.331, 23.225], [-0.002, 6.138, 16.365], [5.622, 3.46, 19.571], [0.334, 5.75, 22.124], [7.34, 4.374, 23.604], [9.079, 9.591, 21.649], [9.083, 8.556, 19.838], [9.012, 1.458, 18.951], [0.336, 7.18, 23.652], [7.972, 2.158, 15.035], [5.383, 4.915, 18.258], [3.811, 0.487, 16.704], [1.728, 0.486, 13.625], [4.644, 2.978, 14.046], [9.432, 6.248, 13.798], [2.413, 7.13, 17.0], [2.028, 5.038, 15.645], [9.445, 9.564, 18.194], [1.422, 8.899, 14.188], [3.702, 3.046, 19.805], [2.442, 4.653, 17.802], [0.646, 4.283, 14.093], [1.969, 9.46, 17.643], [2.586, 2.882, 14.991], [8.381, 10.364, 14.354], [5.957, 9.938, 17.277], [6.88, 6.398, 14.555], [1.089, 2.181, 14.046], [8.701, 5.953, 15.652], [6.886, 6.72, 18.16], [7.355, 4.913, 12.939]]}, "notes_on_the_results": {"known_limit": "Where our DFT code holds a lanthanide's 4f shell in the core, it uses pslibrary's PAW files with an added f projector. That projector was set by agreement with VASP, so a repeat in VASP isn't wholly independent. "}, "run_times": ["melt and quench of 2 cells with the learned potential PET-MAD, 64 runs (166 atoms): 2,088 to 6,981 s each on 4 vCPUs (AMD EPYC, Intel Xeon).", "r²SCAN relaxation in our DFT code, 127 runs (166 atoms): 126 to 1,321 s each on 16 vCPUs (AMD EPYC, Intel Xeon).", "HSE06 single point in our DFT code, 4 runs (166 atoms): 553 to 970 s each on 16 vCPUs (AMD EPYC, Intel Xeon)."]}